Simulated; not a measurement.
{"material": "Y3Rh2Si3", "space_group": "Cmcm (63)", "method": "Plane-wave PAW DFT in our DFT code, on a perfect, fully ordered crystal, which may really be disordered, or stable only at another pressure or temperature. The main method, r²SCAN, relaxed it at 0 K within its space group, and searched its primitive cell for a lower electronic or magnetic state. Its Fermi surface is in r²SCAN, PBEsol, LAK (the meta-GGA of Lebeda, Aschebrock and Kümmel), HSE06 and r²SCAN with spin–orbit coupling, all from that structure and any moments, with no further search. Spin–orbit coupling is left out unless it's named. The interpolated bands were cut into sheets at a row of energies, for a thermal mean at 295 K, and Chambers's formula was summed over the electrons' semiclassical orbits on them, without magnetic breakdown. Except in any section on phonons, the scattering isn't calculated. Every state is assumed to have either the same mean free path λ or the same relaxation time, whose size then cancels from the weak-field Hall coefficient. In r²SCAN with spin–orbit coupling the sheets are the program's coarser ones, since the run with the usual ones failed. The Hall tensors for assumed scattering in r²SCAN with spin–orbit coupling, at 295 K, and any bands' parts of them, come instead from further runs, in which our own code summed the weak-field limit of Chambers's formula over the sheets' triangles, with no orbits. Those sheets were cut at the usual accuracy, though in r²SCAN with spin–orbit coupling without the program's optional refinement.", "definitions": "The Hall tensor R is that of E = (R B) × J, and is negative for electrons. Its mean is a third of its trace. The Hall density is 1/|eR|, from that mean, and counts the carriers only for a single round pocket. ρλ is the resistivity times an equal path, and its mean is that of the mean conductivity. The Hall mobility is the size of the mean R over the mean resistivity, so in an anisotropic metal it mixes directions. It's left out where the anisotropy is extreme, or puts it above the mobility for every choice of axes. The ballistic conductance is per area of the named plane. x lies along a, y in the plane of a and b, and z at right angles to both.", "tests": "Our tests, as shares of a Hall tensor's largest component (or of 0.5e-10 m³/C, if that is more), for assumed scattering: in the main method, finer meshes and sheets moved about 4,000 metals' tensors at 0 K by a median 0.3%, about one in 100 by over 10%, and the worst by 56%. Our own sum over the triangles stands in for the orbits where the usual sheets failed, where ρλ differs over tenfold between directions, or where the tensors at 0 and 295 K lie very far apart. In PBEsol, VASP with BoltzTraP2 repeated 131 cells of up to 8 atoms within a median 2.5% for equal paths and 5% for equal times, though a tenth were over about 20% off, and the worst 73%. The finer settings moved the mean transverse magnetoresistance at 100 T nm by a median 0.3% of itself and up to 20%, where it's over 0.001%. HSE06's k-mesh is twice as coarse as the others', and neither it nor the phonons' meshes were tested.", "lab_check": "Our Hall coefficients missed their lab check, which was fixed beforehand for equal paths. In 15 nonmagnetic compounds at room temperature, two of them silicides and none an aluminide, the main method's differed from the measured ones by a median 59%, with one sign wrong, and 5 of 14 elements' signs were wrong too. For equal times the compounds' differed by 57%, with no sign wrong. With the phonons' own scattering they differed by 39%, with no sign wrong, in the 14 that gave a value. Most of the measurements are of films or were read off figures, and three doubtful ones were left out. Other studies of three of our worst misses, which we looked for only afterwards, differ from those used by up to tenfold and lie nearer to ours, so these figures may overstate our errors up to twofold.", "doubts": ["Some of these results are doubtful; see the notes after them."], "with_the_phonons'_scattering": "Its phonons weren't calculated, so its stability is unchecked too.", "Hall_coefficient_at_295_K_for_assumed_scattering_1e-10_m3_C": {"r²SCAN": {"equal_mean_free_paths": {"field along a": -6.09, "field along b": -2.42, "field along c": 1.12, "mean": -2.46}, "equal_relaxation_times": {"field along a": 1.5, "field along b": 0.882, "field along c": 3.72, "mean": 2.03}}, "PBEsol": {"equal_mean_free_paths": {"field along a": -4.97, "field along b": -3.03, "field along c": 2.23, "mean": -1.92}, "equal_relaxation_times": {"field along a": 2.58, "field along b": 1.45, "field along c": 4.7, "mean": 2.91}}, "LAK": {"equal_mean_free_paths": {"field along a": -7.32, "field along b": -2.98, "field along c": 0.439, "mean": -3.29}, "equal_relaxation_times": {"field along a": 0.585, "field along b": 0.316, "field along c": 3.54, "mean": 1.48}}, "HSE06": {"equal_mean_free_paths": {"field along a": -10.9, "field along b": -0.606, "field along c": -0.197, "mean": -3.9}, "equal_relaxation_times": {"field along a": -1.81, "field along b": 0.269, "field along c": 2.4, "mean": 0.288}}, "r²SCAN with spin–orbit coupling": {"equal_mean_free_paths": {"field along a": -5.17, "field along b": -4.02, "field along c": 1.82, "mean": -2.46}, "equal_relaxation_times": {"field along a": 3.43, "field along b": 0.817, "field along c": 4.84, "mean": 3.03}}}, "its_mean_for_equal_paths": {"sign": "All 5 methods with a value have it negative, though they share that assumption.", "range_across_methods_1e-10_m3_C": 1.98, "as_percent_of_their_mean_size": 71.0, "equal_times_give_the_opposite_sign_in": ["r²SCAN", "PBEsol", "LAK", "HSE06", "r²SCAN with spin–orbit coupling"]}, "by_band_in_r²SCAN_for_equal_paths": {"about": "The bands near the Fermi level, upwards in energy, but for those with next to no part. Two that a screw axis sticks together on a face of the zone count as one.", "bands": [{"percent_of_the_conductivity": 13.3, "part_of_the_mean_Hall_coefficient_1e-10_m3_C": 4.26}, {"percent_of_the_conductivity": 68.0, "part_of_the_mean_Hall_coefficient_1e-10_m3_C": -1.23}, {"percent_of_the_conductivity": 18.7, "part_of_the_mean_Hall_coefficient_1e-10_m3_C": -5.5}]}, "magnetoresistance": {"about": "The rise of the resistivity in a field, in % and to no finer than 0.001, for equal paths. It depends only on the field times the path. A mean is over fields and currents along x, y and z. These values have no lab check.", "transverse_mean": {"r²SCAN": {"100 T nm": 2.1, "1000 T nm": 50.0}, "PBEsol": {"100 T nm": 2.0, "1000 T nm": 47.0}, "LAK": {"100 T nm": 2.0, "1000 T nm": 51.0}, "HSE06": {"100 T nm": 1.8, "1000 T nm": 60.0}, "r²SCAN with spin–orbit coupling": {"100 T nm": 1.9, "1000 T nm": 53.0}}, "longitudinal_mean": {"r²SCAN": {"100 T nm": 0.83, "1000 T nm": 11.0}, "PBEsol": {"100 T nm": 0.79, "1000 T nm": 11.0}, "LAK": {"100 T nm": 0.8, "1000 T nm": 11.0}, "HSE06": {"100 T nm": 0.68, "1000 T nm": 12.0}, "r²SCAN with spin–orbit coupling": {"100 T nm": 0.62, "1000 T nm": 9.2}}, "in_r²SCAN_at_100_T_nm": {"field along x": {"current along x": 0.51, "current along y": 1.2, "current along z": 2.6}, "field along y": {"current along x": 1.8, "current along y": 0.77, "current along z": 3.9}, "field along z": {"current along x": 1.3, "current along y": 1.5, "current along z": 1.2}}}, "Fermi_surface": {"r²SCAN": {"rho_lambda_1e-16_ohm_m2": {"along a": 19.4, "along b": 33.3, "along c": 38.1, "mean": 27.8}, "mean_speed_1e5_m_s": 2.99, "ballistic_conductance_1e15_S_m2": {"(001)": 0.202, "(100)": 0.326, "(010)": 0.232, "(110)": 0.319, "(101)": 0.324, "(011)": 0.234, "(111)": 0.318}}, "PBEsol": {"rho_lambda_1e-16_ohm_m2": {"along a": 19.9, "along b": 29.9, "along c": 34.1, "mean": 26.5}, "mean_speed_1e5_m_s": 2.87, "ballistic_conductance_1e15_S_m2": {"(001)": 0.222, "(100)": 0.327, "(010)": 0.255, "(110)": 0.321, "(101)": 0.328, "(011)": 0.256, "(111)": 0.322}}, "LAK": {"rho_lambda_1e-16_ohm_m2": {"along a": 19.3, "along b": 34.9, "along c": 39.4, "mean": 28.4}, "mean_speed_1e5_m_s": 3.01, "ballistic_conductance_1e15_S_m2": {"(001)": 0.196, "(100)": 0.326, "(010)": 0.224, "(110)": 0.318, "(101)": 0.323, "(011)": 0.227, "(111)": 0.315}}, "HSE06": {"rho_lambda_1e-16_ohm_m2": {"along a": 19.4, "along b": 37.9, "along c": 56.8, "mean": 31.4}, "mean_speed_1e5_m_s": 3.43, "ballistic_conductance_1e15_S_m2": {"(001)": 0.151, "(100)": 0.315, "(010)": 0.204, "(110)": 0.305, "(101)": 0.309, "(011)": 0.196, "(111)": 0.3}}, "r²SCAN with spin–orbit coupling": {"rho_lambda_1e-16_ohm_m2": {"along a": 19.7, "along b": 33.8, "along c": 42.3, "mean": 28.9}, "mean_speed_1e5_m_s": 2.95, "ballistic_conductance_1e15_S_m2": {"(001)": 0.183, "(100)": 0.319, "(010)": 0.227, "(110)": 0.312, "(101)": 0.316, "(011)": 0.224, "(111)": 0.309}}}, "at_0_K": {"Hall_coefficient_1e-10_m3_C": {"r²SCAN": {"equal_mean_free_paths": {"field along a": -6.71, "field along b": 0.068, "field along c": 0.367, "mean": -2.09}, "equal_relaxation_times": {"field along a": 1.05, "field along b": 2.01, "field along c": 3.29, "mean": 2.12}}}, "largest_change_of_a_component_with_finer_meshes_and_sheets_in_r²SCAN": {"equal_mean_free_paths": {"1e-10_m3_C": 0.015, "percent_of_the_largest_component": 0.2}, "equal_relaxation_times": {"1e-10_m3_C": 0.01, "percent_of_the_largest_component": 0.3}}}, "copper_calculated_likewise": {"Hall_coefficient_at_295_K_1e-10_m3_C": {"with_the_phonons'_scattering": {"r²SCAN": -0.399, "PBEsol": -0.389, "RPBE": -0.477}, "equal_mean_free_paths": {"r²SCAN": -0.357, "PBEsol": -0.358, "LAK": -0.35, "HSE06": -0.375}, "equal_relaxation_times": {"r²SCAN": -0.452, "PBEsol": -0.453, "LAK": -0.444, "HSE06": -0.472}}, "transverse_magnetoresistance_at_100_T_nm_percent": {"r²SCAN": 0.027, "PBEsol": 0.027, "LAK": 0.027, "HSE06": 0.028}}, "structure_in_r²SCAN": {"conventional_cell": {"lengths_A": [4.1771, 10.6534, 13.75], "angles_deg": [90.0, 90.0, 90.0]}, "primitive_vectors_A": [[2.0886, -5.3267, 0.0], [2.0886, 5.3267, 0.0], [0.0, 0.0, 13.75]], "fractional_sites": [["Y", 0.8558, 0.1442, 0.25], ["Y", 0.1442, 0.8558, 0.75], ["Y", 0.5798, 0.4202, 0.1137], ["Y", 0.4202, 0.5798, 0.6137], ["Y", 0.5798, 0.4202, 0.3863], ["Y", 0.4202, 0.5798, 0.8863], ["Rh", 0.7142, 0.2858, 0.5796], ["Rh", 0.2858, 0.7142, 0.0796], ["Rh", 0.7142, 0.2858, 0.9204], ["Rh", 0.2858, 0.7142, 0.4204], ["Si", 0.1641, 0.8359, 0.25], ["Si", 0.8359, 0.1641, 0.75], ["Si", 0.8882, 0.1118, 0.0395], ["Si", 0.1118, 0.8882, 0.5395], ["Si", 0.8882, 0.1118, 0.4605], ["Si", 0.1118, 0.8882, 0.9605]]}, "notes_on_the_results": {"doubts": ["In HSE06 the program warned of a possible lower state, with a gap or unpaired spins, though true metals can get that warning too. None was searched for.", "The mean Hall coefficient's sign depends on the scattering: r²SCAN's for equal paths is the opposite of that for equal times, and so may be wrong.", "In r²SCAN its bands' parts of the mean Hall coefficient for equal paths nearly cancel, so unequal scattering could change even its sign."]}, "run_times": ["r²SCAN relaxation of the crystal, with a search for lower electronic states, in our DFT code (16 atoms): 381 s on 32 vCPUs (AMD EPYC 9755).", "r²SCAN Fermi sheets at 295 K, with their orbits in a magnetic field, in our DFT code (16 atoms): 265 s on 16 vCPUs (Intel Xeon).", "r²SCAN Fermi sheets at 0 K, with their orbits in a magnetic field, in our DFT code, 2 runs (16 atoms): 88 to 135 s each on 16 vCPUs (AMD EPYC, Intel Xeon).", "PBEsol Fermi sheets at 295 K, with their orbits in a magnetic field, in our DFT code (16 atoms): 207 s on 16 vCPUs (Intel Xeon).", "LAK Fermi sheets at 295 K, with their orbits in a magnetic field, in our DFT code (16 atoms): 248 s on 16 vCPUs (Intel Xeon).", "HSE06 Fermi sheets at 295 K, with their orbits in a magnetic field, in our DFT code (16 atoms): 299 s on 16 vCPUs (AMD EPYC).", "r²SCAN with spin–orbit coupling Fermi sheets at 295 K, with their orbits in a magnetic field, in our DFT code, in which at least one calculation stopped for want of memory: 530 s on 16 vCPUs (Intel Xeon).", "r²SCAN with spin–orbit coupling Fermi sheets at 295 K, with their orbits in a magnetic field, in our DFT code (16 atoms): 383 s on 16 vCPUs (Intel Xeon).", "r²SCAN with spin–orbit coupling Fermi sheets at 295 K, for the sum over their triangles, in our DFT code (16 atoms): 148 s on 16 vCPUs (AMD EPYC)."]}